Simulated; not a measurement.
{"formula": "Y6PtP2S3", "space_group": "C2/m", "property": "plasma frequency and Fermi velocity", "method": {"name": "r²SCAN", "program": "The DFT code and BoltzTraP2 26.3.1", "known_error": "In our tests on 28 metals, its plasma frequencies missed the measured ones by 13% in the median and were mostly too high, most of all in the magnets Fe and FeSn, at 1.7 and 2.6 times the measured."}, "notes": ["BoltzTraP2 interpolated the bands from 614 irreducible k-points. The sums over the Fermi surface are at 300 K, without spin–orbit coupling. The plasma frequency is Drude's, unscreened. All electrons are taken to have one mean free path λ, which isn't calculated. Correlations that make electrons heavier are left out."], "values": {"plasma_frequency_eV": 2.64, "rms_fermi_velocity_1e5_m_per_s": 3.54, "resistivity_times_mean_free_path_1e-16_ohm_m2": 27.6, "lowest_plasma_frequency_eV": 1.99, "highest_plasma_frequency_eV": 3.11, "resistivity_times_mean_free_path_along_best_axis_1e-16_ohm_m2": 22.2, "resistivity_times_mean_free_path_along_worst_axis_1e-16_ohm_m2": 41.0}, "structure": {"cell": {"a": 17.443, "b": 3.955, "c": 8.012, "beta": 103.43}, "sites": [["Y", "4i", 0.1672, 0, 0.0889], ["Y", "4i", 0.1694, 0, 0.5786], ["Y", "4i", 0.4988, 0, 0.752], ["Pt", "2a", 0, 0, 0], ["P", "4i", 0.3332, 0, 0.6652], ["S", "2c", 0, 0, 0.5], ["S", "4i", 0.331, 0, 0.1678]], "relaxed_in": "r²SCAN", "starting_structure": "a calculated one from the Alexandria database"}, "ground_state": {"method": "r²SCAN", "program": "dft", "energy_above_hull_meV_per_atom": 49, "magnetic_order": "none"}, "notes_on_the_results": {"notes": ["The plasma frequency is 3.11 eV along b, 2.68 at 3° from c and 1.99 at 3° from the normal to the bc plane, with a root mean square of 2.64. On their own k-mesh, these sums have 0.48 states per eV and atom at the Fermi level.", "The resistivity times λ is 22.2 × 10⁻¹⁶ Ω m² along b, 25.4 at 5° from c and 41.0 at 5° from the normal to the bc plane, with a harmonic mean of 27.6."]}, "run_times": {"this_property": ["r²SCAN single point with band energies, 5 runs (12 atoms, 200 k-points): from 11 s (bands at 86 k-points) to 23 s (bands at 614 k-points) on 16 vCPUs (AMD EPYC), summing to 88 s.", "BoltzTraP2, band interpolation and Boltzmann transport, 3 runs (12 atoms, 4 bands): from 2 s (86 irreducible k-points) to 4 s (614 irreducible k-points) on 4 vCPUs (AMD EPYC), summing to 9 s.", "Together these used 24 vCPU-minutes."]}}